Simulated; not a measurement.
{"formula": "LiAc2IrO6", "space_group": "R-3", "property": "band gap", "method": {"name": "HSE06, without phonons or spin–orbit coupling", "program": "dft", "known_error": "In our one test on a magnet of a 4d or 5d metal HSE06's gap was about 2 eV wider than the measured one, and in 44 magnetic insulators of 3d metals it missed by 0.7 eV on average."}, "notes": ["The least direct gap is taken within one spin.", "HSE06's band edges were sought on its k-mesh, at points where the ground state's bands lie at or near their edges, and where its own levels pointed to a narrower gap. So a place that symmetry doesn't fix is usually taken from those bands, and is only rough.", "HSE06 with spin–orbit coupling isn't set up here for magnets.", "Spin–orbit coupling, which is left out, may change this gap.", "An atomic sphere holds only a third to three quarters of a 4d or 5d ion's spin.", "Coordinates of k are in the reciprocal axes of the conventional cell.", "The remaining notes are on the crystal's structure and ground state.", "The magnetic orders were compared without spin–orbit coupling, which is strong on Ir, and can change which is lowest.", "r²SCAN can choose the wrong magnetic order, or give one to a crystal that really has none."], "caution": "Some of these results are doubtful; see the notes after them.", "values": {"band_gap_eV": 1.27, "gap_type": "indirect", "valence_top_at": "near k = (0.28, 0.04, 1.12)", "conduction_bottom_at": "zone-boundary point k = (0.5, 0, 0.5)", "least_direct_gap_eV": 1.35, "least_direct_gap_at": "zone-boundary point k = (0.5, 0, 0.5)", "band_gap_with_spin_orbit_eV": null, "sizes_of_the_largest_moments_within_atomic_spheres_μB": {"Ir": 0.92, "O": 0.11}}, "structure": {"cell": {"a": 5.702, "c": 13.526}, "sites": [["Li", "3a", 0, 0, 0], ["Ac", "6c", 0, 0, 0.25], ["Ir", "3b", 0, 0, 0.5], ["O", "18f", 0.0085, 0.4544, 0.2477]], "relaxed_in": "r²SCAN", "starting_structure": "a calculated one from the Alexandria database"}, "ground_state": {"method": "r²SCAN", "program": "dft", "energy_above_hull_meV_per_atom": 0, "band_gap_eV": 0.08, "band_gap_with_spin_orbit_eV": 0.0, "magnetic_order": "ferromagnetic"}, "notes_on_the_results": {"notes": ["Both edges belong to the minority spin.", "HSE06 can hold up moments and open a false gap in a compound of a 4d or 5d metal that is really a metal, as many ruthenates and molybdates are.", "The remaining notes are on the crystal's structure and ground state.", "The crystal's relaxation began in space group C2/m with 10 atoms in the primitive cell, and didn't keep that symmetry, though it ended within 0.03 Å of some that it had lacked.", "By the formula's charges, its Ir has four 5d electrons, and in an octahedron spin–orbit coupling usually leaves such an ion with no moment (J = 0). So the real crystal may well have no moments on Ir, and no order of them. In our tests K₂OsBr₆ and Ba₂YIrO₆ kept their moments even with the coupling, though both are really non-magnetic (Warzanowski et al., doi:10.1103/PhysRevB.108.125120, 2023; and Hammerath et al., arXiv:1707.06027, 2017)."]}, "run_times": {"this_property": ["HSE06 single point with band energies, 2 runs (10 atoms, 60 k-points, spin-polarised): 61 s (bands at 13 k-points) and 66 s (bands at 7 k-points) on 16 vCPUs (Intel Xeon)."]}}